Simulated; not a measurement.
{"formula": "TiPt2Zn2", "space_group": "C2/m", "property": "relaxed structure and formation energy", "method": {"name": "r²SCAN", "program": "our DFT code", "known_error": "On alloys and other crystals with few anions or none in our tests, it missed measured formation enthalpies by 0.05 eV per atom and volumes by 1.5% on average. Its competing phases and elements may have used any of our builds. Put on one zero, their energies agreed within 0.13 meV per atom in nine of ten, but about one magnetic run in fifty ended in another state."}, "notes": ["A learned potential took the relaxation's first steps, and DFT finished it. No distortion of lower symmetry was looked for, except any that an order of spins or orbitals brings, so the crystal may be unstable against one.", "The values with spin–orbit coupling rest on a further run, with no atom moved. All the others leave it out. In our tests on six compounds, our DFT code and VASP differed by 0.01 eV per atom on average in the coupling's effect on the formation energy.", "The hull is built from a list of measured and predicted phases of these elements, in the same method. Most of those were relaxed by a learned potential and then loosely by DFT, which in a few left the potential's cell as it was.", "In our tests the cohesive energies of 22 transition metals missed by 0.4 eV per atom on average, and a compound carries its elements' errors in proportion.", "The states at the Fermi level are averaged over about 0.1 eV.", "The formation energy is relative to ω-Ti (lower in r²SCAN than its usual form), fcc Pt and hcp Zn.", "Our list of phases has no other structure of this formula, so none was compared."], "structure": {"cell": {"a": 8.415, "b": 3.885, "c": 6.118, "beta": 132.91}, "sites": [["Ti", "2a", 0, 0, 0], ["Pt", "4i", 0.4102, 0, 0.1961], ["Zn", "4i", 0.1921, 0, 0.5997]], "relaxed_in": "r²SCAN", "before_relaxation": {"source": "a calculated one from the Alexandria database", "space_group": "C2/m", "cell": {"a": 8.511, "b": 3.911, "c": 6.173, "beta": 132.99}, "sites": [["Ti", "2a", 0, 0, 0], ["Pt", "4i", 0.4094, 0, 0.1954], ["Zn", "4i", 0.1928, 0, 0.5996]]}}, "values": {"formation_energy_eV_per_atom": -0.679, "energy_above_hull_meV_per_atom": 79, "cohesive_energy_eV_per_atom": 4.48, "band_gap_eV": 0.0, "states_at_fermi_level_per_eV_per_atom": 0.46, "unenhanced_sommerfeld_coefficient_mJ_per_K2_per_mol_of_atoms": 1.07, "density_g_per_cm3": 12.9, "volume_Å3_per_atom": 14.65, "magnetic_order": "none", "formation_energy_with_spin_orbit_eV_per_atom": -0.662, "band_gap_with_spin_orbit_eV": 0.0, "states_at_fermi_level_with_spin_orbit_per_eV_per_atom": 0.46, "dimensions_of_bonding": 3, "is_polar": false, "nearest_neighbours_Å": {"Zn–Zn": 2.56, "Ti–Pt": 2.65}, "neighbours": {"Ti": "6 Pt (4 at 2.65 and 2 at 2.78 Å) and 6 Zn (4 at 2.80 and 2 at 2.83 Å) [cuboctahedron]", "Pt": "3 Ti (2 at 2.65 and 1 at 2.78 Å), 6 Zn (1 at 2.66, 2 at 2.74 and 3 at 2.75 Å) and 3 Pt (2 at 2.83 and 1 at 2.91 Å) [cuboctahedron]", "Zn": "3 Zn (1 at 2.56 and 2 at 2.80 Å), 6 Pt (1 at 2.66, 2 at 2.74 and 3 at 2.75 Å) and 3 Ti (2 at 2.80 and 1 at 2.83 Å) [cuboctahedron]"}, "shortest_distances_of_other_pairs_Å": {"Ti–Ti": 3.89}, "lowest_mixture_of_other_formulas": [{"formula": "TiPt2Zn", "space_group": "I4/mmm", "share_of_atoms": 0.533, "formation_energy_eV_per_atom": -0.906, "structure_is_from": "our own calculations"}, {"formula": "PtZn3", "space_group": "I4/mmm", "share_of_atoms": 0.267, "formation_energy_eV_per_atom": -0.441, "structure_is_from": "the Materials Project"}, {"formula": "TiPtZn", "space_group": "Cmcm", "share_of_atoms": 0.2, "formation_energy_eV_per_atom": -0.786, "structure_is_by_analogy": true}], "energy_above_that_mixture_meV_per_atom": 79}, "notes_on_the_results": {"notes": ["No lower state came from starting with parallel or opposed spins."]}, "run_times": {"relaxation_and_ground_state": ["The learned potential PET-MAD, first guess at the structure, which DFT may not use (5 atoms): 11 s on 4 vCPUs (AMD EPYC).", "Our DFT code, r²SCAN single point, 8 runs (5 atoms): from 10 s (144 k-points, spin-polarised) to 24 s (1,296 k-points) on 4 vCPUs (AMD EPYC), summing to 2.1 min.", "Our DFT code, r²SCAN single point, 4 runs (10 atoms, spin-polarised, light settings): from 7 s (243 k-points) to 13 s (240 k-points) on 16 vCPUs (AMD EPYC), summing to 38 s.", "Our DFT code, r²SCAN relaxation (5 atoms, 500 k-points, 6 steps): 7 s on 16 vCPUs (AMD EPYC).", "Our DFT code, r²SCAN single point with band energies (5 atoms, 640 k-points, bands at 774 k-points): 9 s on 16 vCPUs (AMD EPYC).", "Our DFT code, r²SCAN single point with density of states (5 atoms, 288 k-points, 2,304-point k-mesh for the density of states): 10 s on 16 vCPUs (AMD EPYC).", "Our DFT code, r²SCAN+SOC single point with density of states (5 atoms, 288 k-points, 2,304-point k-mesh for the density of states): 23 s on 16 vCPUs (AMD EPYC).", "Together these used 32 vCPU-minutes."]}}